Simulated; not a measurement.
{"material": "amorphous SiO₂/largely crystalline HfO₂ with an oxide layer of 75% Ca and 25% Ra", "family": "dipole layers between amorphous silica and largely crystalline hafnia", "design": {"dopant": "Ca", "codopant": "Ra", "share": 25}, "added_cations_1e14_per_cm2": {"Ca": 5.44, "Ra": 1.81}, "method": "Learned potentials made this structure. NEP89 quenched the two films, and PET-MAD relaxed them, and then, with every mass set to 25 u, melted the middle of the stack at 5000 K, held it at 3200 K for 4.5 ps, cooled it to 1400 K in 9 ps and then to 100 K, and relaxed it. r²SCAN at 500 eV (PAW, Γ point, dipole correction) then relaxed it for up to 12 steps, towards 0.12 eV/Å. Atoms tagged 0 stayed where the potentials put them, and those tagged 2 moved as one body. The undoped stacks' and crystalline oxides' values were calculated beforehand in the DFT code, with the same PAW files. A threshold shift is the vacuum step of a blank, which is the same stack with a layer of HfO₂, less this stack's.", "check_against_measurements": "This method missed its check: for six elements, differences between mean shifts were 0.32 V off, where 0.25 was allowed and predicting no change gives 0.44. That supports a large change's direction, and not its size. The other quantities are unchecked. No measured shift was compared for Ca. No measured shift was compared for Ra.", "limits": "There is no silicon channel, gate metal or fixed charge, and the layer was put at the interface by hand. The potentials have no explicit long-range electrostatics. PET-MAD's energies favour large dipoles more than r²SCAN's do, so it probably exaggerates differences between layers. The slab's free faces can set its gap. The melt's height is fixed by an assumed volume for each oxide, which the added thickness mostly repeats.", "note": "This is one small glass. Its step scatters from glass to glass by 0.6 to 1.2 V, depending on the layer, so only the mean of many is a prediction. A state's shares are as the DFT code divides it among the atoms, and another division would give other shares.", "zero_of_the_shifts": "The blank only adds HfO₂ to HfO₂, which should shift nothing, yet its vacuum step lies 0.26 ± 0.05 V from that of the stack with no layer, for an unknown cause. So the zero of these shifts is unsure by about that much, and those from the blank were mostly more negative than the measured ones.", "threshold_shift_of_all_cells_V": {"mean": -1.107, "standard_error": 0.083, "cells": 127, "mean_from_the_stack_with_no_layer": -0.846}, "r2SCAN": {"vacuum_step_hafnia_less_silica_eV": 1.745, "slab_gap_eV": 2.409, "highest_filled_state_shares": {"O": 0.95, "Si": 0.0, "Hf": 0.04, "Ca": 0.0, "Ra": 0.0}, "lowest_empty_state_shares": {"O": 0.7, "Si": 0.24, "Hf": 0.0, "Ca": 0.06, "Ra": 0.0}, "threshold_shift_V": -3.447, "largest_force_left_eV_per_angstrom": 0.295, "dopants": {"Ca": {"effective_coordination_number": 4.32, "oxygen_bond_angstrom": 2.296, "share_of_its_oxygens_on_Si": 0.39, "share_of_its_oxygens_on_Hf": 0.61}, "Ra": {"effective_coordination_number": 6.9, "oxygen_bond_angstrom": 2.74, "share_of_its_oxygens_on_Si": 0.07, "share_of_its_oxygens_on_Hf": 0.93}}, "Si_O_Si_bridges": 45, "oxygens_on_one_Si": 6, "O_O_bonds": 0}, "structure_from_the_learned_potentials": {"cell_angstrom": [10.5, 10.5, 29.0], "elements": "O O O O O Si Si Si Si O Si Si O O O O O O O O Si Si O O Si Si O O O O Si O O Si Si O O Si O O Si Si Si Si O Si O O O O O O Si Si O O O Si O O O O O Si O O O O O Si O O Hf O Hf Hf Hf Hf O O O O O O O O O O O Hf O O O O O O O O O O O O O O Hf Hf Hf O O O O O Hf Hf Hf O O O O O Hf Hf Hf Hf Hf Hf O Hf O Hf Hf O O O O O Hf Hf O O Hf O O O O O O Ca Ra Ca O Ra Ca O Ca Ca O Ca O O", "tags": "0110100111100100111001010110001111000011111110111000011100000000001110012211112111212112212221211212122112122121212112121221222211221111212221121111111111111111", "positions_angstrom": [[1.5, 6.109, 8.624], [9.874, 3.274, 10.608], [8.043, 1.85, 11.886], [9.453, 1.032, 5.298], [3.863, 9.38, 10.62], [4.208, 8.184, 6.303], [9.647, 2.476, 6.092], [3.115, 9.071, 12.058], [8.959, 8.112, 14.101], [2.282, 10.476, 12.234], [7.031, 4.496, 9.526], [3.072, 6.487, 8.491], [7.533, 4.379, 7.994], [7.602, 7.489, 13.435], [8.498, 3.562, 5.679], [2.8, 2.696, 7.617], [2.199, 1.457, 9.949], [0.092, 5.693, 11.692], [5.415, 6.65, 11.869], [9.347, 2.106, 7.656], [7.524, 4.675, 6.408], [0.477, 7.34, 11.713], [7.769, 8.031, 7.736], [3.996, 4.678, 13.631], [6.704, 9.218, 7.766], [0.09, 6.728, 8.894], [4.124, 8.955, 13.272], [3.265, 4.152, 5.532], [8.193, 6.123, 6.023], [9.105, 8.671, 5.496], [9.624, 4.844, 10.684], [6.578, 3.024, 10.05], [9.226, 0.726, 9.829], [6.489, 2.063, 11.359], [9.963, 10.041, 5.809], [0.976, 9.902, 5.29], [5.645, 8.907, 6.581], [2.952, 1.328, 8.481], [5.888, 0.601, 10.97], [2.006, 7.833, 11.954], [4.733, 5.821, 10.71], [1.916, 1.385, 11.558], [9.458, 1.779, 11.049], [4.063, 3.584, 12.492], [10.033, 8.01, 12.795], [2.338, 2.895, 6.06], [5.474, 2.615, 12.524], [3.571, 6.661, 9.998], [5.915, 5.648, 9.57], [3.351, 7.867, 7.656], [0.69, 3.065, 5.928], [9.98, 10.101, 7.431], [4.397, 5.188, 6.171], [5.003, 10.243, 9.9], [6.026, 9.131, 9.264], [4.185, 4.333, 11.044], [5.934, 4.643, 5.968], [2.359, 10.478, 5.905], [3.961, 5.355, 7.739], [3.424, 9.337, 5.483], [2.252, 0.192, 7.537], [2.692, 1.472, 5.31], [4.458, 0.77, 8.745], [8.807, 7.499, 6.629], [10.143, 7.243, 7.493], [4.354, 6.725, 5.556], [8.863, 9.701, 14.394], [9.735, 5.413, 9.194], [7.994, 5.069, 10.822], [9.003, 0.622, 8.213], [7.481, 0.161, 7.783], [10.496, 7.752, 10.171], [3.931, 4.981, 23.282], [5.081, 3.23, 23.706], [8.15, 8.46, 19.578], [2.564, 1.691, 16.386], [10.422, 6.984, 17.191], [0.106, 10.202, 18.301], [10.331, 3.24, 23.71], [9.209, 10.375, 19.698], [4.224, 8.306, 18.267], [1.346, 3.276, 19.978], [2.639, 3.238, 23.657], [7.256, 5.366, 17.873], [5.402, 4.982, 21.893], [1.408, 1.386, 18.158], [9.322, 8.682, 17.76], [5.4, 8.483, 21.89], [10.328, 10.239, 23.705], [5.357, 10.168, 18.315], [7.886, 10.237, 23.656], [7.928, 8.487, 21.699], [5.402, 1.485, 21.888], [0.911, 2.84, 15.902], [2.636, 10.235, 23.653], [9.21, 3.012, 19.032], [1.462, 6.465, 16.092], [2.68, 1.49, 21.698], [10.067, 5.098, 17.824], [2.678, 8.489, 21.693], [6.871, 1.125, 17.942], [5.078, 10.234, 23.703], [5.076, 6.732, 23.705], [4.464, 5.585, 18.811], [5.773, 6.795, 18.024], [1.266, 10.24, 22.18], [2.883, 1.467, 19.643], [7.929, 4.986, 21.701], [10.327, 6.736, 23.706], [9.739, 0.715, 16.829], [7.884, 6.74, 23.656], [6.798, 8.607, 18.027], [6.52, 3.234, 22.181], [7.902, 1.534, 19.609], [1.27, 3.24, 22.182], [5.173, 6.492, 16.141], [9.354, 6.826, 19.541], [7.931, 1.489, 21.7], [6.669, 10.227, 20.071], [7.888, 3.237, 23.657], [2.875, 4.766, 19.585], [3.929, 8.483, 23.279], [9.179, 8.486, 23.284], [8.35, 5.057, 19.464], [6.516, 6.733, 22.181], [9.182, 4.986, 23.285], [2.635, 6.738, 23.649], [3.934, 1.483, 23.281], [1.938, 6.674, 19.982], [0.431, 3.289, 17.949], [6.517, 10.235, 22.18], [0.151, 8.489, 21.894], [3.958, 10.24, 19.858], [6.9, 3.281, 20.049], [1.429, 10.17, 20.05], [6.804, 6.804, 20.022], [9.183, 1.489, 23.285], [2.669, 8.538, 19.579], [0.152, 1.492, 21.894], [2.68, 4.984, 21.696], [1.265, 6.738, 22.177], [2.371, 4.017, 17.693], [1.376, 8.573, 17.928], [0.15, 4.988, 21.892], [3.945, 2.544, 15.331], [2.172, 0.207, 15.224], [3.943, 1.186, 17.831], [7.304, 7.522, 11.26], [5.539, 3.361, 17.502], [10.478, 0.792, 14.768], [9.416, 7.294, 15.417], [3.165, 8.284, 15.797], [4.632, 0.544, 14.345], [0.283, 1.406, 11.935], [7.828, 9.967, 16.426], [2.443, 4.617, 15.434], [2.778, 2.538, 12.334], [5.732, 6.331, 14.062], [3.997, 3.092, 19.803], [5.4, 10.111, 16.167]]}, "structure_after_r2SCAN": {"cell_angstrom": [10.5, 10.5, 29.0], "elements": "O O O O O Si Si Si Si O Si Si O O O O O O O O Si Si O O Si Si O O O O Si O O Si Si O O Si O O Si Si Si Si O Si O O O O O O Si Si O O O Si O O O O O Si O O O O O Si O O Hf O Hf Hf Hf Hf O O O O O O O O O O O Hf O O O O O O O O O O O O O O Hf Hf Hf O O O O O Hf Hf Hf O O O O O Hf Hf Hf Hf Hf Hf O Hf O Hf Hf O O O O O Hf Hf O O Hf O O O O O O Ca Ra Ca O Ra Ca O Ca Ca O Ca O O", "tags": "0110100111100100111001010110001111000011111110111000011100000000001110012211112111212112212221211212122112122121212112121221222211221111212221121111111111111111", "positions_angstrom": [[1.5, 6.109, 8.624], [9.818, 3.119, 10.572], [7.994, 1.71, 11.905], [9.453, 1.032, 5.298], [3.794, 9.279, 10.541], [4.208, 8.184, 6.303], [9.647, 2.476, 6.092], [2.991, 8.924, 11.951], [8.795, 7.796, 14.189], [2.323, 10.394, 12.183], [6.998, 4.389, 9.52], [3.072, 6.487, 8.491], [7.533, 4.379, 7.994], [7.388, 7.16, 13.673], [8.498, 3.562, 5.679], [2.8, 2.696, 7.617], [2.149, 1.398, 9.913], [0.103, 5.533, 11.581], [5.452, 6.464, 11.84], [9.347, 2.106, 7.656], [7.524, 4.675, 6.408], [0.282, 7.197, 11.653], [7.769, 8.031, 7.736], [3.828, 4.614, 13.578], [6.704, 9.218, 7.766], [0.036, 6.599, 8.86], [3.916, 8.598, 13.178], [3.265, 4.152, 5.532], [8.193, 6.123, 6.023], [9.105, 8.671, 5.496], [9.634, 4.689, 10.584], [6.617, 2.897, 10.032], [9.183, 0.634, 9.816], [6.438, 1.976, 11.379], [9.963, 10.041, 5.809], [0.976, 9.902, 5.29], [5.645, 8.907, 6.581], [2.952, 1.328, 8.481], [5.814, 0.523, 10.986], [1.754, 7.821, 11.815], [4.705, 5.694, 10.693], [1.874, 1.291, 11.538], [9.407, 1.648, 11.071], [3.972, 3.506, 12.475], [9.666, 7.727, 12.66], [2.338, 2.895, 6.06], [5.422, 2.594, 12.48], [3.576, 6.614, 9.998], [5.842, 5.476, 9.523], [3.351, 7.867, 7.656], [0.69, 3.065, 5.928], [9.98, 10.101, 7.431], [4.397, 5.188, 6.171], [4.948, 10.185, 9.895], [5.971, 9.116, 9.21], [4.089, 4.234, 11.0], [5.934, 4.643, 5.968], [2.359, 10.478, 5.905], [3.961, 5.355, 7.739], [3.424, 9.337, 5.483], [2.252, 0.192, 7.537], [2.692, 1.472, 5.31], [4.458, 0.77, 8.745], [8.807, 7.499, 6.629], [10.143, 7.243, 7.493], [4.354, 6.725, 5.556], [8.631, 9.375, 14.418], [9.813, 5.19, 9.068], [8.019, 4.994, 10.725], [9.003, 0.622, 8.213], [7.481, 0.161, 7.783], [10.252, 7.585, 10.123], [3.427, 4.484, 23.178], [4.577, 2.733, 23.603], [7.645, 7.99, 19.483], [2.135, 1.498, 16.323], [10.089, 6.516, 17.34], [-0.391, 9.777, 18.287], [9.827, 2.742, 23.607], [8.713, 9.888, 19.677], [3.734, 7.834, 18.177], [0.846, 2.775, 19.859], [2.135, 2.74, 23.554], [6.801, 4.932, 17.766], [4.898, 4.484, 21.789], [0.965, 0.88, 18.033], [8.864, 8.25, 17.681], [4.897, 7.986, 21.787], [9.824, 9.741, 23.602], [4.87, 9.68, 18.218], [7.382, 9.74, 23.552], [7.424, 7.99, 21.595], [4.898, 0.987, 21.784], [0.349, 2.424, 15.846], [2.133, 9.737, 23.55], [8.703, 2.522, 18.977], [1.197, 5.944, 16.427], [2.177, 0.992, 21.595], [9.61, 4.596, 17.835], [2.175, 7.991, 21.59], [6.395, 0.606, 17.85], [4.574, 9.736, 23.6], [4.572, 6.234, 23.602], [3.948, 5.1, 18.702], [5.259, 6.321, 17.939], [0.763, 9.742, 22.077], [2.418, 0.998, 19.538], [7.426, 4.488, 21.597], [9.823, 6.238, 23.603], [9.186, 0.432, 16.923], [7.381, 6.243, 23.553], [6.323, 8.115, 17.9], [6.016, 2.736, 22.077], [7.411, 1.041, 19.526], [0.766, 2.743, 22.079], [4.557, 5.978, 16.074], [8.894, 6.372, 19.426], [7.427, 0.992, 21.596], [6.166, 9.712, 19.957], [7.384, 2.74, 23.554], [2.37, 4.26, 19.483], [3.425, 7.985, 23.175], [8.676, 7.989, 23.18], [7.875, 4.578, 19.363], [6.012, 6.236, 22.078], [8.679, 4.488, 23.181], [2.131, 6.241, 23.546], [3.43, 0.986, 23.178], [1.414, 6.191, 19.833], [-0.12, 2.75, 17.865], [6.014, 9.737, 22.077], [-0.353, 7.991, 21.79], [3.477, 9.769, 19.756], [6.41, 2.784, 19.94], [0.944, 9.702, 19.967], [6.318, 6.327, 19.907], [8.679, 0.991, 23.182], [2.198, 8.067, 19.499], [-0.351, 0.995, 21.791], [2.176, 4.486, 21.593], [0.761, 6.24, 22.074], [1.981, 3.355, 17.592], [0.904, 8.19, 17.882], [-0.353, 4.49, 21.788], [3.57, 2.265, 15.225], [1.74, 0.0, 15.106], [3.492, 0.713, 17.689], [7.433, 7.264, 11.536], [5.148, 2.885, 17.491], [10.032, 0.598, 14.872], [9.478, 6.98, 15.361], [2.528, 8.016, 15.751], [4.128, 0.202, 14.398], [0.244, 1.242, 11.894], [7.361, 9.56, 16.388], [2.69, 4.529, 15.699], [2.706, 2.453, 12.274], [5.24, 6.551, 14.087], [3.508, 2.617, 19.772], [4.978, 9.558, 16.022]]}, "run_times": ["melt and quench of 2 cells with the learned potential PET-MAD, 64 runs (160 atoms): 3,443 to 6,582 s each on 4 vCPUs (AMD EPYC, Intel Xeon).", "r²SCAN relaxation, 127 runs (160 atoms): 231 to 2,718 s each on 16 vCPUs (AMD EPYC, Intel Xeon).", "HSE06 single point, 4 runs (160 atoms): 812 to 946 s each on 16 vCPUs (Intel Xeon)."]}